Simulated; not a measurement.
{"formula": "ScRuB2", "space_group": "Pnma", "property": "optical response and colour of a metal", "method": {"name": "r²SCAN", "program": "dft", "known_error": "In our tests on 21 metals, its reflectance near 633 nm missed the measured one by 4 percentage points in the median, but by 19 to 28 in copper, TiN and AuAl₂, and in an earlier test by 38 in VN."}, "notes": ["The spectrum is that of independent particles, without local fields or spin–orbit coupling. The free electrons' damping isn't calculated, but taken as 0.1 eV. The transitions between bands are smeared by 0.1 eV, and their lifetimes, which would smooth peaks and dips, are left out.", "A reflectance is a flat surface's at normal incidence, and the colour is that of its mirror reflection in daylight. They and ε are means over polarisations. The film is free-standing and has that mean ε, and the sunlight is AM1.5G. The sphere is far smaller than the wavelength, and a value for a range is a mean over photon energy.", "The lowest plasmon is taken as the first energy at which ε₁ rises through zero with an ε₂ under 2, or under 5 if that zero is sharp. The strongest peak of energy loss can lie far higher. Over 8 eV ε₁ often grazes zero, so the plasmon can be many eV wide, and another zero could have counted. Its energy hasn't been tested against measurement."], "structure": {"cell": {"a": 5.646, "b": 5.172, "c": 6.132}, "sites": [["Sc", "4c", 0.0112, 0.25, 0.1705], ["Ru", "4c", 0.1805, 0.25, 0.679], ["B", "8d", 0.1415, 0.582, 0.4668]], "relaxed_in": "r²SCAN", "starting_structure": "a calculated one, made by putting other elements into a structure from the Materials Project or the Crystallography Open Database and relaxing it with the learned potential PET-OMat"}, "values": {"unscreened_plasma_energy_of_free_electrons_eV": 2.09, "least_unscreened_plasma_energy_over_polarisations_eV": 1.96, "polarisation_of_plasmon_and_onset": "none, as they are those of the mean ε", "lowest_plasmon_eV": 21.16, "interband_onset_eV": null, "reflectance_percent": {"450 nm": 46, "550 nm": 51, "633 nm": 52, "650 nm": 53}, "permittivity_at_633_nm": {"ε1": 4.4, "ε2": 22}, "interband_ε2": {"0.5 eV": 53, "0.75 eV": 24, "1 eV": 16, "1.25 eV": 22, "1.5 eV": 27, "2 eV": 22, "3 eV": 15, "5 eV": 10}, "colour_CIELAB": {"L*": 77, "a*": 0, "b*": 5, "C*": 5}, "sunlight_absorbed_by_an_opaque_piece_percent": 48, "daylight_through_a_10_nm_film_percent": 23, "width_of_hyperbolic_range_eV": 0.0, "absorption_of_a_small_sphere_in_water_um2_per_um3": {"400 to 700 nm": 13, "700 to 1350 nm": 3.7}, "mean_interband_ε2_from_800_to_2500_nm": 25}, "ground_state": {"method": "r²SCAN", "program": "dft", "energy_above_hull_meV_per_atom": 22, "magnetic_order": "none"}, "notes_on_the_results": {"notes": ["The free electrons' plasma energy is 2.09 eV (2.1 along a, 2.2 along b and 2.0 along c). The mean ε₁ first rises through zero at 0.27 eV, but with an ε₂ of 98 that is too damped to count as a plasmon. The lowest zero that is sharp, or has little loss, is the plasmon at 21.16 eV.", "Up to 8 eV, the mean ε₂ of the transitions between bands has a local peak of 30 at 1.6 eV. It is already over 1 at 0.3 eV, the lowest energy that is looked at, so no onset is given. A clear window, in which it stays under 1 just above the plasmon, is looked for only where the plasmon lies under 5 eV.", "At 633 nm, by axis, ε is 6.1 + 17i along a, −1.4 + 29i along b and 8.4 + 20i along c. Depending on the polarisation, it reflects 47% along a, 60% along b and 49% along c, a contrast of 13 points.", "The absorption of a small sphere of it in water has no strong, clear peak between 0.5 and 5 eV, but rises to 48 μm² per μm³ by 5 eV. The sphere's plasmon needs ε₁ near −3.5 and a small ε₂.", "From 6.38 eV to 7.62 eV, ε₁ is negative for one polarisation and positive for another, and that is the widest of several such stretches. But to count as hyperbolic it has to be larger in size than ε₂ in both, and no such range is 0.05 eV wide. Within that stretch it comes nearest at 6.80 eV, where ε is −1.2 + 5.5i along a, 1.2 + 5.5i along b and 0.22 + 7.7i along c."]}, "run_times": {"this_property": ["r²SCAN single point with independent-particle optics (16 atoms, 336 k-points, 168-point k-mesh for the optics, 167 bands, k·p interpolation between the k-points): 98 s on 4 vCPUs (AMD EPYC)."]}}